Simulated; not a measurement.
{"formula": "HgCdS2", "space_group": "P3m1", "property": "Raman spectrum", "method": {"name": "harmonic modes at Γ, from force constants by displacements in r²SCAN+rVV10, and Born charges and Raman tensors by perturbation theory in r²SCAN, with Placzek's formula for a powder's areas at 532 nm and 300 K, off resonance", "program": "The DFT code, with our own scripts for the modes, their symmetries and their areas", "known_error": "In our tests on 40 insulators, half of 110 measured Raman lines were met within 1.4%, and nine in ten within 7%."}, "notes": ["Strongest means of largest area. Widths aren't calculated, and a narrow line may stand taller.", "Only a few kinds of bond are examined in naming a mode's motion, so it may also stretch others.", "Polar modes are given at their transverse frequencies, with only the Raman area that is scattered within about 15 cm⁻¹ of those. Their longitudinal and oblique waves scatter at other frequencies, and are left out of the lines, the total and the shares.", "The values leave out spin–orbit coupling.", "The remaining notes are on the crystal's structure and ground state.", "Without spin–orbit coupling, a narrow gap in r²SCAN+rVV10 of a compound of Sb, Te, Hg or Tl can be too wide as well as too narrow."], "caution": "Some of these results are doubtful; see the notes after them.", "values": {"lines_allowed_by_symmetry": 6, "strongest_line_cm-1": null, "strongest_line_percent_of_area": null, "strongest_line_efficiency_1e-9_per_cm_per_sr": null, "total_efficiency_1e-9_per_cm_per_sr": null, "lines": [{"frequency_cm-1": 27, "symmetry": "E", "area_percent_of_strongest": null, "kinetic_energy_and_motion": "Cd 49%, Hg 37%"}, {"frequency_cm-1": 108, "symmetry": "A1", "area_percent_of_strongest": null, "kinetic_energy_and_motion": "Cd 49%, Hg 43%"}, {"frequency_cm-1": 193, "symmetry": "E", "area_percent_of_strongest": null, "kinetic_energy_and_motion": "S 88%; stretches Hg–S"}, {"frequency_cm-1": 203, "symmetry": "A1", "area_percent_of_strongest": null, "kinetic_energy_and_motion": "S 78%, Cd 19%; stretches Cd–S and Hg–S"}, {"frequency_cm-1": 248, "symmetry": "E", "area_percent_of_strongest": null, "kinetic_energy_and_motion": "S 82%, Cd 18%; stretches Cd–S"}, {"frequency_cm-1": 296, "symmetry": "A1", "area_percent_of_strongest": null, "kinetic_energy_and_motion": "S 97%; stretches Cd–S and Hg–S"}], "optical_modes_by_where_symmetry_allows_them": {"Raman and infrared": "3A1 + 3E"}, "mean_electronic_permittivity": 7.25}, "structure": {"cell": {"a": 4.159, "c": 6.765}, "sites": [["Hg", "1a", 0, 0, 0], ["Cd", "1b", "1/3", "2/3", 0.497], ["S", "1a", 0, 0, 0.378], ["S", "1b", "1/3", "2/3", 0.8727]], "relaxed_in": "r²SCAN+rVV10", "starting_structure": "a calculated one, made by putting other elements into a structure from the Materials Project or the Crystallography Open Database and relaxing it with the learned potential PET-OMat"}, "ground_state": {"method": "r²SCAN+rVV10", "program": "dft", "energy_above_hull_meV_per_atom": 25, "magnetic_order": "none"}, "notes_on_the_results": {"notes": ["In r²SCAN+rVV10 the least direct gap is only 0.55 eV, under our limit of 0.7 eV, below which a response of third order depends strongly on the gap, and may not be converged. So the lines' areas are unsettled, and nothing that rests on them counts as a value.", "Its lines under 50 cm⁻¹ aren't counted among the strongest, in the shares or in the efficiencies. They lie close to the laser's own line, and their areas go nearly as the inverse square of an unsure frequency. As calculated, and in percent of the strongest line above 50 cm⁻¹, the area is 208 at 27 cm⁻¹.", "By the unsettled areas, the line of largest area above 50 cm⁻¹, at 193 cm⁻¹ and of symmetry E, has an efficiency of 675 × 10⁻⁹ per cm and steradian, and 30% of the area of all the transverse lines above 50 cm⁻¹. Together, they have 2285 × 10⁻⁹ per cm and steradian.", "The line at 203 cm⁻¹ is 94% as strong as the strongest, so a small error could make them change places.", "For the three strongest lines above 50 cm⁻¹ by the unsettled areas, the sites with at least 15% of the kinetic energy are: S2 (85%) in the E line at 193 cm⁻¹; S1 (46%), S2 (32%) and Cd (19%) in the A1 line at 203 cm⁻¹; Cd (49%) and Hg (43%) in the A1 line at 108 cm⁻¹. An element's sites are numbered in the structure's order.", "With a least direct gap of only 0.55 eV in r²SCAN+rVV10, the Raman strengths are rough, and in our test a gap of 1.2 eV gave ZnO the wrong strongest line. They grow fast as a gap narrows, so any error in the gap shows in them, and a laser of 2.33 eV that is near the real gap, or above it, gives other strengths, by resonance.", "A separate calculation of its harmonic spectrum, by frozen waves, found no imaginary mode at its own wavevectors."]}, "run_times": {"this_property": ["r²SCAN+rVV10 finite-difference Γ-point phonons with their ground state (4 atoms, 450 k-points): 67 s on 4 vCPUs (Intel Xeon Platinum 8488C).", "r²SCAN DFPT permittivity and Born charges with their ground state (4 atoms, 450 k-points, further k-points of its own for the field's response): 26 s on 4 vCPUs (AMD EPYC 9R45).", "r²SCAN DFPT Raman tensors and χ⁽²⁾ with their ground state (4 atoms, 144 k-points, 600-point k-mesh for the density and further k-points of its own for the field's response): 83 s on 16 vCPUs (AMD EPYC).", "Together these used 28 vCPU-minutes."]}}